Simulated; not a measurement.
{"formula": "MgGa5", "space_group": "Cmmm", "property": "relaxed structure and formation energy", "method": {"name": "r²SCAN", "program": "dft", "known_error": "On alloys and other crystals with few anions or none in our tests, it missed measured formation enthalpies by 0.05 eV per atom and volumes by 1.5% on average. Its competing phases and elements may have used any of our builds. Put on one zero, their energies agreed within 0.13 meV per atom in nine of ten, but about one magnetic run in fifty ended in another state."}, "notes": ["A learned potential took the relaxation's first steps, and DFT finished it. No distortion of lower symmetry was looked for, except any that an order of spins or orbitals brings, so the crystal may be unstable against one.", "The hull is built from a list of measured and predicted phases of these elements, in the same method. Most of those were relaxed by a learned potential and then loosely by DFT, which in a few left the potential's cell as it was.", "The states at the Fermi level are averaged over about 0.1 eV.", "A label such as Ga1 counts that element's sites, in the structure's order.", "The formation energy is relative to hcp Mg and α-Ga."], "caution": "Some of these results are doubtful; see the notes after them.", "structure": {"cell": {"a": 4.215, "b": 12.451, "c": 4.088}, "sites": [["Mg", "2a", 0, 0, 0], ["Ga", "2c", 0.5, 0, 0.5], ["Ga", "4i", 0, 0.3326, 0], ["Ga", "4j", 0, 0.1705, 0.5]], "relaxed_in": "r²SCAN", "before_relaxation": {"source": "a calculated one from the Alexandria database", "space_group": "Cmmm", "cell": {"a": 4.123, "b": 12.591, "c": 4.316}, "sites": [["Mg", "2a", 0, 0, 0], ["Ga", "2c", 0.5, 0, 0.5], ["Ga", "4i", 0, 0.3309, 0], ["Ga", "4j", 0, 0.1674, 0.5]]}}, "values": {"formation_energy_eV_per_atom": 0.029, "energy_above_hull_meV_per_atom": 109, "cohesive_energy_eV_per_atom": 2.62, "band_gap_eV": 0.0, "states_at_fermi_level_per_eV_per_atom": 0.36, "unenhanced_sommerfeld_coefficient_mJ_per_K2_per_mol_of_atoms": 0.84, "density_g_per_cm3": 5.77, "volume_Å3_per_atom": 17.88, "magnetic_order": "none", "dimensions_of_bonding": 3, "is_polar": false, "nearest_neighbours_Å": {"Ga–Ga": 2.87, "Mg–Ga": 2.94}, "neighbours": {"Mg": "12 Ga (4 at 2.94, 4 at 2.95 and 4 at 2.96 Å) [cuboctahedron]", "Ga1": "8 Ga (4 at 2.92 and 4 at 2.99 Å) and 4 Mg at 2.94 Å [cuboctahedron]", "Ga2": "10 Ga (2 at 2.87, 2 at 2.92 and 6 at 2.94 Å) and 2 Mg at 2.96 Å [cuboctahedron]", "Ga3": "10 Ga at 2.87 to 2.99 Å and 2 Mg at 2.95 Å [cuboctahedron]"}, "lowest_mixture_of_other_formulas": [{"formula": "Mg2Ga5", "space_group": "I4/mmm", "share_of_atoms": 0.583, "formation_energy_eV_per_atom": -0.137, "structure_is_from": "the Materials Project"}, {"formula": "Ga", "share_of_atoms": 0.417}], "energy_above_that_mixture_meV_per_atom": 109}, "notes_on_the_results": {"notes": ["In a separate calculation of its elastic constants at 0 K, a strain lowered the structure's energy, so it came out mechanically unstable. These values are for it undistorted.", "Another structure of this formula, one from the Materials Project in space group C2/m, lies 2 meV per atom below the crystal, which counts as a tie, and has nearly the same volume.", "No moments survive from a start with parallel spins."]}, "run_times": {"relaxation_and_ground_state": ["The learned potential PET-MAD, first guess at the structure, which DFT may not use (6 atoms): 12 s on 4 vCPUs (AMD EPYC).", "r²SCAN single point, 4 runs (6 atoms): from 7 s (288 k-points, light settings) to 12 s (768 k-points) on 4 vCPUs (AMD EPYC), summing to 39 s.", "r²SCAN relaxation (6 atoms, 324 k-points, 10 steps): 24 s on 4 vCPUs (AMD EPYC).", "r²SCAN relaxation (6 atoms, 768 k-points, 9 steps): 14 s on 16 vCPUs (AMD EPYC).", "r²SCAN single point with band energies (6 atoms, 400 k-points, bands at 318 k-points): 7 s on 16 vCPUs (AMD EPYC).", "Together these used 11 vCPU-minutes."]}}